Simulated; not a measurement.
{"formula": "AuIrTe2", "space_group": "R-3m", "property": "lattice thermal conductivity", "of": {"temperature_K": 300}, "method": {"name": "harmonic phonons by finite displacements in r²SCAN+rVV10", "program": "Our DFT code for the forces and phonopy 4.13 for the interpolation, with our own scripts for the force constants and sums", "known_error": "In our tests of r²SCAN, 11 of 136 crystals with a measured structure had an imaginary mode, and in 7 crystals whose lowest mode was at 20i to 73i cm⁻¹, VASP's lay within 9 cm⁻¹ of it."}, "notes": ["Wavevectors q are in the reciprocal axes of the conventional cell.", "The values leave out spin–orbit coupling.", "The remaining notes are on the crystal's structure and ground state.", "Without spin–orbit coupling, a narrow gap in r²SCAN+rVV10 of a compound of Sb, Te, Hg or Tl can be too wide as well as too narrow.", "With spin–orbit coupling a gap in r²SCAN+rVV10 is usually too narrow, so it needn't be nearer the real one than the gap without."], "values": {"conductivity_W_per_m_K": null}, "structure": {"cell": {"a": 3.989, "c": 23.327}, "sites": [["Au", "3a", 0, 0, 0], ["Ir", "3b", 0, 0, 0.5], ["Te", "6c", 0, 0, 0.1105]], "relaxed_in": "r²SCAN+rVV10", "starting_structure": "a calculated one from the Alexandria database"}, "ground_state": {"method": "r²SCAN+rVV10", "program": "our DFT code", "energy_above_hull_meV_per_atom": 124, "magnetic_order": "none"}, "notes_on_the_results": {"notes": ["No conductivity was calculated, since the Boltzmann equation needs every phonon to be real.", "There are imaginary modes at 1 of the 4 wavevectors that were calculated. The lowest calculated mode is 21i cm⁻¹ at q = (0, 1/2, 1). It has 94% of its kinetic energy on Au, and moves the atoms mostly perpendicular to c. Au moves furthest. So the crystal would probably distort at 0 K, unless zero-point motion prevents it. Heat can make such a structure stable, which harmonic phonons can't show.", "The remaining notes are on the crystal's structure and ground state.", "Spin–orbit coupling takes the ground state's density of states at the Fermi level from 0.00 to 0.02 per eV per atom."]}, "run_times": {"this_property": ["Our DFT code, r²SCAN+rVV10 single point (4 atoms, 648 k-points): 13 s on 4 vCPUs (AMD EPYC).", "Our DFT code, r²SCAN+rVV10 single point, 18 runs: from 13 s (4 atoms, 648 k-points) to 27 s (8 atoms, 324 k-points) on 16 vCPUs (AMD EPYC), summing to 5.9 min.", "Our DFT code, r²SCAN DFPT permittivity and Born charges with their ground state (4 atoms, 256 k-points, further k-points of its own for the field's response): 59 s on 4 vCPUs (AMD EPYC).", "phonopy, phonon spectrum and thermal properties from given force constants (4 atoms): 1 s on 4 vCPUs (Intel Xeon).", "phonopy, phonon density of states from given force constants (4 atoms): 1 s on 4 vCPUs (Intel Xeon).", "Together these used 1.7 vCPU-hours."]}}